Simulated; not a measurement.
{"formula": "Sn8O5(PO4)2", "space_group": "C2/m", "property": "elastic stiffness", "method": {"name": "r²SCAN, from the stresses under strains of about 1% with the atoms relaxed, at 0 K", "program": "dft", "known_error": "In our tests of r²SCAN on semiconductors and insulators without moments, the bulk modulus was typically 6% from the measured one (167 crystals), and the shear modulus 4%, mostly too high (57)."}, "notes": ["The constants are the independent ones, in Voigt's notation, with x along a and y in the plane of a and b.", "The first three moduli are a polycrystal's, as Hill's means of Reuss's and Voigt's bounds, and they give the sound speeds and the Debye temperature. The hydrostatic bulk modulus is a single crystal's, in the limit of zero pressure. The minimum conductivity is Cahill's estimate of what vibrations alone would carry in the same solid fully disordered, at high temperature, and isn't the crystal's.", "An elastically stable crystal can still have unstable vibrations.", "The values leave out spin–orbit coupling.", "The remaining notes are on the crystal's structure and ground state.", "The gap in r²SCAN is typically 20 to 30% too narrow, by our tests."], "values": {"bulk_modulus_GPa": 29.0, "shear_modulus_GPa": 23.3, "young_modulus_GPa": 55.1, "poisson_ratio": 0.18, "elastically_stable": true, "elastic_constants_GPa": {"C11": 63.4, "C12": 27.5, "C13": 11.2, "C22": 65.1, "C23": 17.8, "C33": 39.6, "C44": 23.0, "C55": 35.1, "C66": 29.7, "C15": -0.3, "C25": -0.9, "C35": -12.1, "C46": 3.4}, "density_g_per_cm3": 5.39, "hydrostatic_bulk_modulus_GPa": 26.7, "bulk_modulus_bounds_GPa": [26.7, 31.2], "shear_modulus_bounds_GPa": [21.6, 25.0], "universal_anisotropy_index": 0.96, "bulk_over_shear_modulus": 1.24, "young_moduli_along_x_y_z_GPa": [51.3, 48.4, 30.5], "linear_compressibilities_along_x_y_z_per_TPa": [9.53, 5.25, 22.6], "longitudinal_sound_speed_km_per_s": 3.34, "transverse_sound_speed_km_per_s": 2.08, "mean_sound_speed_km_per_s": 2.29, "debye_temperature_K": 269, "minimum_lattice_thermal_conductivity_W_per_m_K": 0.65}, "structure": {"cell": {"a": 10.56, "b": 9.958, "c": 14.407, "beta": 97.16}, "sites": [["Sn", "4i", 0.0617, 0, 0.176], ["Sn", "4i", 0.2713, 0, 0.01], ["Sn", "4i", 0.3088, 0, 0.4131], ["Sn", "4i", 0.4065, 0, 0.7864], ["Sn", "8j", 0.0825, 0.258, 0.3994], ["Sn", "8j", 0.1858, 0.2798, 0.7841], ["P", "4g", 0, 0.2534, 0], ["P", "4i", 0.1465, 0, 0.6041], ["O", "4i", 0.148, 0, 0.4967], ["O", "4i", 0.2632, 0, 0.1605], ["O", "4i", 0.2868, 0, 0.651], ["O", "8j", 0.0081, 0.3516, 0.7231], ["O", "8j", 0.0891, 0.3436, 0.9494], ["O", "8j", 0.0811, 0.127, 0.6356], ["O", "8j", 0.0793, 0.1644, 0.0729], ["O", "8j", 0.2067, 0.1447, 0.3247]], "relaxed_in": "r²SCAN", "starting_structure": "a calculated one from the Materials Project"}, "ground_state": {"method": "r²SCAN", "program": "dft", "energy_above_hull_meV_per_atom": 28, "magnetic_order": "none"}, "run_times": {"this_property": ["r²SCAN relaxation in a fixed cell for the elastic constants, 9 runs (46 atoms, 30 k-points): from 57 s (5 steps) to 3.0 min (8 steps) on 16 vCPUs (Intel Xeon), summing to 15 min."]}}